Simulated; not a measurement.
{"formula": "Ta4Nb3Ru", "space_group": "P4/mmm", "property": "relaxed structure and formation energy", "method": {"name": "r²SCAN", "program": "dft", "known_error": "On alloys and other crystals with few anions or none in our tests, it missed measured formation enthalpies by 0.05 eV per atom and volumes by 1.5% on average. Its competing phases and elements may have used any of our builds. Put on one zero, their energies agreed within 0.13 meV per atom in nine of ten, but about one magnetic run in fifty ended in another state."}, "notes": ["A learned potential took the relaxation's first steps, and DFT finished it. No distortion of lower symmetry was looked for, except any that an order of spins or orbitals brings, so the crystal may be unstable against one.", "The values with spin–orbit coupling rest on a further run, with no atom moved. All the others leave it out.", "The hull is built from a list of measured and predicted phases of these elements, in the same method. Most of those were relaxed by a learned potential and then loosely by DFT, which in a few left the potential's cell as it was.", "In our tests the cohesive energies of 22 transition metals missed by 0.4 eV per atom on average, and a compound carries its elements' errors in proportion.", "The states at the Fermi level are averaged over about 0.1 eV.", "A label such as Ta1 counts that element's sites, in the structure's order.", "The formation energy is relative to bcc Ta, bcc Nb and hcp Ru.", "Our list of phases has no other structure of this formula, so none was compared."], "values": {"formation_energy_eV_per_atom": -0.144, "energy_above_hull_meV_per_atom": 39, "cohesive_energy_eV_per_atom": 7.32, "band_gap_eV": 0.0, "states_at_fermi_level_per_eV_per_atom": 0.93, "unenhanced_sommerfeld_coefficient_mJ_per_K2_per_mol_of_atoms": 2.19, "density_g_per_cm3": 13.2, "volume_Å3_per_atom": 17.35, "magnetic_order": "none", "formation_energy_with_spin_orbit_eV_per_atom": -0.15, "band_gap_with_spin_orbit_eV": 0.0, "states_at_fermi_level_with_spin_orbit_per_eV_per_atom": 0.94, "dimensions_of_bonding": 3, "is_polar": false, "nearest_neighbours_Å": {"Ta–Ru": 2.78, "Ta–Nb": 2.82}, "neighbours": {"Ta1": "8 Nb (4 at 2.82 and 4 at 2.86 Å) and 6 Ta (4 at 3.24, 1 at 3.33 and 1 at 3.42 Å)", "Ta2": "4 Ru at 2.78 Å, 4 Nb at 2.84 Å and 6 Ta (1 at 3.14, 4 at 3.24 and 1 at 3.33 Å)", "Nb1": "8 Ta at 2.86 Å and 6 Nb (4 at 3.24 and 2 at 3.36 Å)", "Nb2": "8 Ta (4 at 2.82 and 4 at 2.84 Å), 5 Nb (4 at 3.24 and 1 at 3.36 Å) and 1 Ru at 3.25 Å", "Ru": "8 Ta at 2.78 Å, 4 Ru at 3.24 Å and 2 Nb at 3.25 Å"}, "lowest_mixture_of_other_formulas": [{"formula": "Ta4Nb4Ru", "space_group": "I4/mmm", "share_of_atoms": 0.75, "formation_energy_eV_per_atom": -0.165, "structure_is_from": "Alexandria"}, {"formula": "Ta4NbRu", "space_group": "Cmmm", "share_of_atoms": 0.25, "formation_energy_eV_per_atom": -0.239, "structure_is_by_analogy": true}], "energy_above_that_mixture_meV_per_atom": 39}, "structure": {"cell": {"a": 3.241, "c": 13.214}, "sites": [["Ta", "2g", 0, 0, 0.1292], ["Ta", "2g", 0, 0, 0.3811], ["Nb", "1c", 0.5, 0.5, 0], ["Nb", "2h", 0.5, 0.5, 0.2539], ["Ru", "1d", 0.5, 0.5, 0.5]], "relaxed_in": "r²SCAN", "before_relaxation": {"source": "a calculated one from the Alexandria database", "space_group": "P4/mmm", "cell": {"a": 3.26, "c": 13.24}, "sites": [["Ta", "2g", 0, 0, 0.1288], ["Ta", "2g", 0, 0, 0.3807], ["Nb", "1c", 0.5, 0.5, 0], ["Nb", "2h", 0.5, 0.5, 0.2538], ["Ru", "1d", 0.5, 0.5, 0.5]]}}, "notes_on_the_results": {"notes": ["No lower state came from starting with parallel or opposed spins."]}, "run_times": {"relaxation_and_ground_state": ["The learned potential PET-MAD, first guess at the structure, which DFT may not use (8 atoms): 10 s on 4 vCPUs (AMD EPYC).", "r²SCAN single point, 17 runs: from 9 s (8 atoms, 256 k-points, light settings) to 24 s (8 atoms, 256 k-points, spin-polarised, light settings) on 4 vCPUs (AMD EPYC), summing to 5.0 min.", "r²SCAN single point, 2 runs (16 atoms, 128 k-points, spin-polarised, light settings): 11 to 13 s each on 16 vCPUs (AMD EPYC).", "r²SCAN relaxation (8 atoms, 256 k-points, 5 steps): 24 s on 4 vCPUs (AMD EPYC).", "r²SCAN single point with band energies (8 atoms, 288 k-points, bands at 169 k-points): 19 s on 4 vCPUs (AMD EPYC).", "r²SCAN single point with density of states (8 atoms, 243 k-points, 1,944-point k-mesh for the density of states): 13 s on 4 vCPUs (AMD EPYC).", "r²SCAN+SOC single point with density of states (8 atoms, 243 k-points, 1,944-point k-mesh for the density of states): 18 s on 16 vCPUs (AMD EPYC).", "Together these used 36 vCPU-minutes."]}}